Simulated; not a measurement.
{"formula": "Y2PtSi3", "space_group": "P6/mmm", "property": "vacancy", "of": {"defect": "Pt vacancy", "charge": 0}, "method": {"name": "r²SCAN supercell, relaxed in a fixed cell", "program": "dft", "known_error": "In 25 pure metals the vacancy's energy was 0.3 eV from the measured one on average and up to 1.1 eV off; no alloy or metallic compound was checked, and of magnetic compounds only two oxides, whose O vacancies were 0.3 and 0.9 eV too high."}, "notes": ["It is in a supercell of 72 atoms that repeats every 11.6 Å.", "In the compound the chemical potential of Pt is at most its element's, and wherever it is lower, the vacancy costs less by as much.", "The values leave out spin–orbit coupling."], "caution": "The crystal's structure or ground state is in some doubt; see the notes after the results.", "values": {"formation_energy_with_its_atom_put_in_its_element_eV": 3.14, "the_same_with_no_atom_moved_eV": 3.27, "element_as": "fcc Pt (space group Fm-3m)", "change_of_net_moment_muB": 0.0}, "structure": {"cell": {"a": 8.099, "c": 4.12}, "sites": [["Y", "1a", 0, 0, 0], ["Y", "3f", 0.5, 0, 0], ["Pt", "2d", "1/3", "2/3", 0.5], ["Si", "6m", 0.166, 0.332, 0.5]], "relaxed_in": "r²SCAN", "starting_structure": "a calculated one from the Materials Cloud three-dimensional crystals database, as copied in the data set Massive Atomic Diversity"}, "ground_state": {"method": "r²SCAN", "program": "dft", "energy_above_hull_meV_per_atom": 0, "magnetic_order": "none"}, "notes_on_the_results": {"notes": ["Relaxing moves the nearest atoms: 3 Si by 0.10 Å inwards.", "A learned potential (PET-OMat) gave DFT its first guess, and found no other low minimum by pushing the atoms around this vacancy.", "The remaining notes are on the crystal's structure and ground state.", "The crystal's relaxation began in space group P6_3/mmc with 24 atoms in the primitive cell, and ended within 0.03 Å of the higher symmetry of space group P6/mmm.", "Learned potentials relaxed some other structures of this formula and put them higher, and DFT didn't calculate them, so one may still be lower."]}, "run_times": {"this_property": ["The learned potential PET-OMat, relaxations of a supercell with a vacancy (71 atoms, 1 defect position): 26 s on 16 vCPUs (Intel Xeon).", "r²SCAN relaxation in a fixed cell, 2 runs (3×3×3 k-mesh): 45 s (72 atoms, 4 steps) and 49 s (71 atoms, 5 steps) on 16 vCPUs (AMD EPYC).", "r²SCAN single point, 4 runs (71 atoms): from 36 s (3×3×3 k-mesh) to 74 s (5×5×5 k-mesh) on 16 vCPUs (AMD EPYC), summing to 4.2 min.", "r²SCAN single point, 2 runs (12 atoms): 13 s (162 k-points) and 30 s (750 k-points) on 4 vCPUs (AMD EPYC).", "Together these used 1.7 vCPU-hours.", "Its runs, timed or not, include those on the perfect crystal, but not any shared ones behind its element's energy."]}}